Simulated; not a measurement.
{"formula": "K2RaSnPo4", "space_group": "I-42m", "property": "spin–orbit splittings at the band edges", "method": {"name": "r²SCAN with spin–orbit coupling", "program": "dft", "known_error": "In our tests on 11 semiconductors with no atom heavier than tellurium, r²SCAN's split-off energies were typically 5% under the measured ones (in Carrier and Wei, arXiv:cond-mat/0403409), while its gaps are usually too narrow, and its spin splittings have had only one test against measurement (Sakano et al., arXiv:1205.3005)."}, "notes": ["The bands, and so the gap, were made self-consistent with spin–orbit coupling, with no atom moved.", "Coordinates of k are in the reciprocal axes of the conventional cell.", "The remaining notes are on the crystal's structure and ground state.", "Nearly all the compounds of Po and Ra from which the hull is built are copies of like elements' compounds, so a missing competing phase is likelier than usual.", "The ground state's two gaps alone don't show whether spin–orbit coupling has inverted the bands.", "Without spin–orbit coupling, the gap in r²SCAN+rVV10 of a compound of Pb, Bi or Po can be far wider than the real one, as it is in PbTe and Bi₂Te₃.", "With spin–orbit coupling a gap in r²SCAN+rVV10 is usually too narrow, unless the bands are inverted, so it needn't be nearer the real one than the gap without."], "caution": "Some of these results are doubtful; see the notes after them.", "values": {"r²SCAN_gap_without_the_coupling_eV": 0.71, "r²SCAN_gap_with_the_coupling_eV": 0.46, "valence_top_at": "near k = (0.01, 0, 0)", "conduction_bottom_at": "near k = (0.01, 0.01, 1)", "valence_spin_splitting_meV": 3, "valence_spin_splitting_coefficient_α_eV_Å": 0.18, "conduction_spin_splitting_meV": 1, "conduction_spin_splitting_coefficient_α_eV_Å": 0.08}, "structure": {"cell": {"a": 8.601, "c": 8.662}, "sites": [["K", "4c", 0, 0.5, 0], ["Ra", "2a", 0, 0, 0], ["Sn", "2b", 0, 0, 0.5], ["Po", "8i", 0.1962, 0.1962, 0.3102]], "relaxed_in": "r²SCAN+rVV10", "starting_structure": "a guess, made by putting other elements into another crystal's structure, with its cell estimated from like compounds, by learned potentials and a fit to DFT's volumes"}, "ground_state": {"method": "r²SCAN+rVV10", "program": "dft", "energy_above_hull_meV_per_atom": 0, "magnetic_order": "none"}, "notes_on_the_results": {"notes": ["In so narrow a gap the coupling may have inverted the bands, which this calculation doesn't check.", "Without the coupling, the valence edge at the zone-boundary point k = (0, 0, 1) has three levels within 294 meV. With it, the second pair of levels there lies 230 meV lower than the first, and the third 1.50 eV lower. The closest fit to one threefold level has a split-off energy of 1.36 eV. That doesn't count as a value, since the coupling may have carried them past the other edge.", "Without the coupling, the conduction edge isn't a threefold level that lies clear of the other bands, so it gets no split-off energy.", "Spins at the valence edge: the band's two branches lie 2.7 meV apart. The edge lies 0.008 Å⁻¹ from Γ, where time reversal makes them meet, and under 1 meV higher than the band there. Near Γ they part by 2αk, with a linear coefficient α of 0.18 eV Å across [0 0 1] and next to nothing along it. The spins turn the opposite way to k as k goes round the point, in Dresselhaus's pattern. Their component along any one axis makes up at most 50% of their squared length, with each direction of k weighted by its splitting squared. Rashba's pattern makes up 0% of the spins' squared length, with the same weights.", "Spins at the conduction edge: the band's two branches lie within 1 meV of each other. Near the zone-boundary point k = (0, 0, 1) they part by 2αk, with a linear coefficient α of 0.08 eV Å across [0 0 1] and next to nothing along it. The spins turn the opposite way to k as k goes round the point, in Dresselhaus's pattern. Their component along any one axis makes up at most 50% of their squared length, with each direction of k weighted by its splitting squared. Rashba's pattern makes up 0% of the spins' squared length, with the same weights."]}, "run_times": {"this_property": ["r²SCAN single point, 2 runs (8 atoms): 19 s (3×3×3 k-mesh) and 47 s (5×5×5 k-mesh) on 4 vCPUs (Intel Xeon).", "r²SCAN single point with band energies, 3 runs (8 atoms, 72 k-points): from 45 s (bands at 10 k-points) to 1.8 min (bands at 61 k-points) on 4 vCPUs (Intel Xeon), summing to 3.3 min.", "r²SCAN+SOC single point with band energies (8 atoms, 4×4×4 k-mesh, with a search for the band edges over many further k-points): 4.8 min on 16 vCPUs (Intel Xeon).", "Together these used 94 vCPU-minutes."]}}